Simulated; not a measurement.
{"film": "amorphous In–Ga oxide (In:Ga = 2:1)", "defect": "an oxygen vacancy", "series": "Oxygen vacancies in amorphous In–Ga oxide (In:Ga = 2:1), from site to site", "method": "Plane-wave PAW DFT in our DFT code, at the one k-point (¼, ¼, ¼) and at the film's own fixed lattice. r²SCAN found the structures, with the middle of a smooth cutoff at 330 eV in the searches and then at 540 eV. HSE06, DD-PBE0 and HISS are single points at those structures, at 510 eV. DD-PBE0 has 1/ε∞ = 0.259 of exact exchange, by the film's calculated ε∞, and HISS is a double range-separated hybrid. An even number of electrons was relaxed without spin, and then tested for a lower magnetic state in r²SCAN, but in the hybrids only at saddles with a narrow gap. \"HSE06, relaxed\" is no single point, but has each structure converged again in HSE06. At each charge DFT relaxed starting structures about the site, and for a full shell that stayed there a learned potential proposed more. The lowest form at the site was taken, which needn't be the lowest in the cell. Where hops were searched, it then settled, step by step, into any lower minimum that it reaches with its electrons kept, either over less than 0.2 eV or, if that minimum is no hop away, by a way no higher than its lowest hop. Values are for the settled form unless they say otherwise. A vacancy lies at that O site of the perfect film which is left over when all O are matched to those by the least movement, so it can move while trapped electrons stay on some of the same metals. An ionised one often settles at another site, and its main level then includes that move. Annealing, which wasn't done, would let an ionised one find lower sites and the glass close up further about it, and so raise its levels. A formation energy has the Fermi level at the conduction edge, counts O from ½O₂ and H from ½H₂ at rest, and has Kumagai and Oba's correction for a charge's images. A level (q/q′) is the Fermi level at which those charges tie. Levels are counted from the same method's conduction edge in the perfect cell, with its atoms at rest, so a negative one is in the gap and a positive one in the band. That edge is at Γ, from a 2×2×2 mesh. Electrons that spread over more than a quarter of the atoms are the band's, and give no value. Atoms' shares and charges, lengths and harmonic wavenumbers are r²SCAN's. A free energy adds the ideal gas and three modes for each atom that comes or goes, and no other change in the film's vibrations or edges. To see whether the glass itself had relaxed, each full shell's form was undone, with any missing O put back in the best of up to 25 holes. A form one hop away wasn't, and may include such a gain. It's the end of one of the lowest few hops, and others may end lower. In, Ga and Zn count as bonded to O within 2.65, 2.35 and 2.5 Å, and to H within 2.45, 2.2 and 2.25. A bond to O is broken or made if it passes that by 0.15 Å on both sides. Coordinates are in Å from the O, the vacant site, the H or the middle of two H.", "film's_making": "The film is modelled by 8 cubic, periodic and stoichiometric cells of 180 atoms, with no surface and no hydrogen of their own. A learned potential cooled each from a melt, at 10 K/ps from 1,900 to 700 K, at no pressure. r²SCAN relaxed the cells to zero pressure, though a cube keeps a shear stress of about 1 GPa, and aged them: it put a vacancy (neutral, and +2) or a proton at each O, or a hydride beside each metal atom, relaxed, undid that and relaxed again, and kept any form that was over 0.04 eV lower with no O–O or metal–metal bond. A wider search can still find lower ones. A sputtered or ALD film isn't made so, and its structure may differ.", "known_errors": "At 34 sites r²SCAN's search was repeated with twice the effort and another seed. Of their 60 forms, 49 kept their energy within 0.05 eV. Seven came out lower, by up to 0.4 eV (about 30% of r²SCAN's gap), and four higher, by up to 0.75. Forms in five compositions were relaxed again in cells eight times as large, in r²SCAN at the lower cutoff and with no new search. Some bare vacancies then gave their electrons to the band, and fell by 0.4 to 1.5 eV (30% of r²SCAN's gap or more), so the small cell can hold forms that a film wouldn't. They were all three neutral ones whose filled level lay within 0.3 eV of the conduction edge, three of 13 from there to 0.7, and seven of nine at +1 within 0.6, but none of 13 deeper forms. With electrons kept at the defect, 39 levels moved by 0.05 eV (root mean square; 4% of that gap), and 81 formation energies by 0.06, but 20 others, in which more than five atoms move over 0.5 Å, by 0.18 (15%). At the same structures, 16 r²SCAN levels differed in VASP by 0.04 eV, and 40 formation energies by 0.07 (root mean squares; 3 and 5% of the gap). From each method's conduction edge, 29 levels lay on average 0.57 eV higher in r²SCAN than in the RPA with G₀W₀'s edge, and 0.40 higher in HSE06 (19 and 14% of G₀W₀'s gap). DD-PBE0's and HISS's differed from the RPA's by 2 and 5% of it (root mean squares), though their gaps are 17% wider. Where the ionised vacancy barely stays at its site, how far it settles depends on the search. ", "lab_check": "We found no measured thermodynamic level or formation energy of this defect in an amorphous film, so those and their trends with composition are unchecked. In crystalline ZnO, each method makes the vacancy deep, with no stable +1 charge, as is observed. Its filled level's depth there was 32% (1.0 eV) less than its absorption peak's energy in HSE06, which misses our bar of 0.8 eV, and 9 to 11% less in DD-PBE0 and HISS. With no bar set, 53 neutral vacancies' filled levels in amorphous InGaZnO₄ were compared with the mean optical depths of states in two sorts of transistor, which were put down to vacancies only by comparison with DFT. On average HSE06's were 17 and 31% too shallow, DD-PBE0's 36 and 13% too deep, and HISS's within 15%. HSE06's gap of amorphous InGaZnO₄ is 21% under measured ones, and DD-PBE0's and HISS's are 8 to 9% over.", "cell": {"atoms": "In48 Ga24 O108", "side_Å": 13.11, "film's_density_g/cm³": 6.44}, "site": "cell 8, site 146 (In4), an O that was chosen at random, apart from its cell's others", "that_O_in_the_perfect_film": {"its_metals_(and_how_many_O_each_has)": "In at 2.07 Å (7 O), In at 2.20 Å (6 O), In at 2.22 Å (6 O), In at 2.44 Å (6 O)", "Bader_charge_e": -1.28, "electron's_potential_energy_over_the_mean_at_O_eV": 0.4, "atoms_within_3.5_Å_xyz": "O 0.00 0.00 0.00; In -0.26 1.54 1.36; In -0.18 -1.90 1.10; In 1.92 0.47 -1.02; In -2.24 -0.24 -0.94; O -1.31 -2.19 -0.72; O -2.13 1.68 0.10; O 0.85 -0.71 -2.51; O -1.34 -0.43 2.37; O 1.88 2.06 0.49; O 3.03 -0.65 0.27; O 1.23 2.09 -2.20; O 1.09 0.84 3.01; O 1.47 -2.98 -0.11; In 0.37 -2.73 -2.05; O 1.25 -1.77 2.71"}, "cell's_gap_eV": {"r²SCAN": 1.36, "HSE06": 2.33, "DD-PBE0": 3.1, "HISS": 3.3, "HSE06, relaxed": 2.37}, "calculated_static_permittivity_in_the_correction": 14.8, "charges": [{"charge": "+2", "starting_structures": "28, of which 3 went to another place or bonding", "has_settled_at_another_O_site": {"its_metals_(and_how_many_O_each_has)": "Ga at 1.86 Å (4 O), In at 2.03 Å (6 O), In at 2.11 Å (6 O)", "Bader_charge_e": -1.31, "electron's_potential_energy_over_the_mean_at_O_eV": 0.33}, "from_the_chosen_site_Å": 3.11, "film's_change": {"furthest_move": "O by 1.98 Å", "move_over_0.5_Å": "8 O, 2 In and 1 Ga", "bonds_broken": "5 In–O and 4 Ga–O", "bonds_made": "5 In–O and 1 Ga–O"}, "atoms_within_3.5_Å_xyz": "O 0.69 1.48 0.50; O -1.88 0.28 0.41; In -1.04 1.20 -1.27; In -0.34 0.36 2.01; O 0.99 -1.28 1.48; Ga 0.24 -2.41 0.24; O -1.47 -2.34 -0.43; O 0.39 0.67 -2.78; In 2.69 0.77 0.74; O 1.50 -2.47 -1.08; O -1.51 2.81 0.13; O 2.88 0.66 -1.32; O -1.69 -1.27 2.67; Ga 0.16 3.33 0.87; In -3.04 -1.40 0.96", "formation_energy_eV": {"r²SCAN": 1.13, "HSE06": 0.93, "DD-PBE0": 1.6, "HISS": 1.59, "HSE06, relaxed": 0.97}, "of_which_the_images'_correction_in_r²SCAN_eV": 0.24, "formation_energy_at_the_chosen_site,_before_it_settles_eV": {"r²SCAN": 1.27, "HSE06": 1.06, "DD-PBE0": 1.73, "HISS": 1.71, "HSE06, relaxed": 1.09}}, {"charge": "+1", "starting_structures": "1, of which 1 gave electrons to the conduction band", "no_form": "r²SCAN found none here, and the hybrids weren't tried."}, {"charge": "0", "starting_structures": "57, of which 52 gave electrons to the conduction band and 5 went to another place or bonding", "no_form": "r²SCAN found none here, and the hybrids weren't tried."}], "level_(+2/0)_from_the_conduction_edge_eV": "None was found: in r²SCAN no starting structure held further electrons at the defect while that stayed at its site, so there it's a shallow donor.", "notes": ["At charge +2, the film doesn't go back once the defect is undone, but in r²SCAN stays 0.07 eV over where it began."], "note_on_the_runs": "A run of rough relaxations has up to four, with the time of all and the steps of the longest.", "run_times": ["rough r²SCAN relaxations of a search, in our DFT code, 36 runs (179 to 180 atoms): 48 to 854 s each on 8 vCPUs (AMD EPYC, Intel Xeon).", "relaxations with a learned potential, and not DFT (179 atoms): 4 s on one shared H100.", "rough r²SCAN relaxations of a search, in our DFT code, 11 runs (179 atoms): 192 to 2,047 s each on 4 vCPUs (AMD EPYC, Intel Xeon).", "r²SCAN relaxation and single point, in our DFT code, 4 runs (179 to 180 atoms): 176 to 246 s each on 8 vCPUs (AMD EPYC).", "single points in HSE06, DD-PBE0, HISS, with the search for lower states, in our DFT code (179 atoms): 965 s on 16 vCPUs (AMD EPYC).", "HSE06 relaxation and single point, in our DFT code (179 atoms): 1,479 s on 16 vCPUs (Intel Xeon).", "single points in HSE06, DD-PBE0, HISS, with the search for lower states, in our DFT code (179 atoms): 42 s on one H100.", "HSE06 relaxation and single point, in our DFT code (179 atoms): 24 s on one H100.", "the molecule O₂ in each method, in our DFT code (2 atoms): 82 s on one H200.", "r²SCAN force constants by finite differences, in our DFT code (180 atoms): 216 s on 8 vCPUs (AMD EPYC).", "single points in HSE06, DD-PBE0, HISS, with the search for lower states, in our DFT code (180 atoms): 38 s on one H200.", "HSE06 relaxation and single point, in our DFT code (180 atoms): 20 s on one H200.", "single points in r²SCAN, HSE06, DD-PBE0, HISS, with the search for lower states, in our DFT code (180 atoms): 149 s on one H200.", "single points in HSE06, with the search for lower states, in our DFT code (180 atoms): 36 s on one H200."]}